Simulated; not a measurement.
{"series": "Loss of H from GeH2Z2 as a radical, in the gas", "what_changes": "the ligand Z, which stays", "about": "These values are gathered from the members' own records, and the series may have further members that aren't given here. A pair of members is compared in the methods that have both. The methods disagree on it if two put it in opposite orders, each by more than any stated margin, and it's otherwise too close to tell if one is within that margin. Signs are counted likewise. A percentage is null where the mean size is within the margin. Agreement between methods doesn't show that they're right.", "quantities": [{"quantity": "the reaction's enthalpy at 298 K, in kJ/mol", "methods_and_checks": ["Single points, in Gaussian bases, on PBE0-D3(BJ) structures, with shared vibrational and spin–orbit terms. CCSD(T) is in a triple-zeta basis, with MP2's correction to quadruple zeta. A member may never have been made. The check that follows covers only the members that are marked as within it. On 36 measured main-group bond enthalpies (nearly all to H, halogens or alkyls, and none of them to Ga or In), ωB97M-V is off by a mean of 10 kJ/mol (3.1%), and passes the marks that were set beforehand."], "members": [{"member": "GeH2Me2 (Z = Me)", "note": "It's within the check.", "ωB97M-V": 354.2, "PBE0-D3(BJ)": 343.6, "r²SCAN-D4": 345.4, "ωB97M(2)": 359.4, "CCSD(T)": 360.4}, {"member": "GeH2Et2 (Z = Et)", "note": "It's within the check.", "ωB97M-V": 353.6, "PBE0-D3(BJ)": 342.3, "r²SCAN-D4": 344.0, "ωB97M(2)": 358.2, "CCSD(T)": 359.1}, {"member": "GeH2F2 (Z = F)", "note": "It's within the check.", "ωB97M-V": 345.0, "PBE0-D3(BJ)": 335.4, "r²SCAN-D4": 335.2, "ωB97M(2)": 351.8, "CCSD(T)": 358.9}, {"member": "GeH2Cl2 (Z = Cl)", "note": "It's within the check.", "ωB97M-V": 333.9, "PBE0-D3(BJ)": 322.8, "r²SCAN-D4": 322.2, "ωB97M(2)": 341.6, "CCSD(T)": 344.5}, {"member": "GeH2Br2 (Z = Br)", "note": "It's within the check.", "ωB97M-V": 326.7, "PBE0-D3(BJ)": 314.8, "r²SCAN-D4": 314.2, "ωB97M(2)": 334.4, "CCSD(T)": 336.9}, {"member": "GeH2I2 (Z = I)", "note": "It's within the check.", "ωB97M-V": 316.5, "PBE0-D3(BJ)": 303.5, "r²SCAN-D4": 302.2, "ωB97M(2)": 323.7, "CCSD(T)": 324.5}, {"member": "GeH2(NMe2)2 (Z = NMe2, dimethylamido)", "note": "It's within the check.", "ωB97M-V": 336.0, "PBE0-D3(BJ)": 320.9, "r²SCAN-D4": 315.0, "ωB97M(2)": 340.8, "CCSD(T)": 343.3}], "agreement": {"margin": 4.0, "all methods": {"on_each_member's_sign": {"agree": 7, "disagree": 0}, "on_each_pair's_order": {"agree": 16, "disagree": 0, "too_close_to_tell": 5}}, "PBE0-D3(BJ) against ωB97M-V": {"on_each_member's_sign": {"agree": 7, "disagree": 0}, "on_each_pair's_order": {"agree": 19, "disagree": 0, "too_close_to_tell": 2}, "mean_difference": -11.8, "mean_absolute_difference_as_percent_of_the_mean_size": 3.5, "mean_absolute_difference_in_changes_between_members_as_percent_of_their_mean_size": 12.4}, "r²SCAN-D4 against ωB97M-V": {"on_each_member's_sign": {"agree": 7, "disagree": 0}, "on_each_pair's_order": {"agree": 18, "disagree": 0, "too_close_to_tell": 3}, "mean_difference": -12.5, "mean_absolute_difference_as_percent_of_the_mean_size": 3.7, "mean_absolute_difference_in_changes_between_members_as_percent_of_their_mean_size": 27.4}, "ωB97M(2) against ωB97M-V": {"on_each_member's_sign": {"agree": 7, "disagree": 0}, "on_each_pair's_order": {"agree": 19, "disagree": 0, "too_close_to_tell": 2}, "mean_difference": 6.29, "mean_absolute_difference_as_percent_of_the_mean_size": 1.9, "mean_absolute_difference_in_changes_between_members_as_percent_of_their_mean_size": 9.6}, "CCSD(T) against ωB97M-V": {"on_each_member's_sign": {"agree": 7, "disagree": 0}, "on_each_pair's_order": {"agree": 17, "disagree": 0, "too_close_to_tell": 4}, "mean_difference": 8.81, "mean_absolute_difference_as_percent_of_the_mean_size": 2.6, "mean_absolute_difference_in_changes_between_members_as_percent_of_their_mean_size": 20.7}}}, {"quantity": "the length of the bond that breaks, in Å", "methods_and_checks": ["Relaxed in PBE0-D3(BJ), in the DFT code. On 33 measured gas-phase bond lengths, PBE0-D3(BJ) is off by a mean of 0.009 Å (0.5%), and passes the marks that were set beforehand."], "members": [{"member": "GeH2Me2 (Z = Me)", "PBE0-D3(BJ)": 1.535}, {"member": "GeH2Et2 (Z = Et)", "PBE0-D3(BJ)": 1.537}, {"member": "GeH2F2 (Z = F)", "PBE0-D3(BJ)": 1.518}, {"member": "GeH2Cl2 (Z = Cl)", "PBE0-D3(BJ)": 1.519}, {"member": "GeH2Br2 (Z = Br)", "PBE0-D3(BJ)": 1.521}, {"member": "GeH2I2 (Z = I)", "PBE0-D3(BJ)": 1.522}, {"member": "GeH2(NMe2)2 (Z = NMe2, dimethylamido)", "PBE0-D3(BJ)": 1.539}]}]}